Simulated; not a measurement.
{"formula": "CrV2O6", "space_group": "P-1", "property": "magnetic ground state among collinear orders", "method": {"name": "r²SCAN+U (U = 1 eV on Cr and 1 eV on V)", "program": "dft", "known_error": "On oxides and halides with a U in our tests, it told rightly whether a magnet has a net moment or is an antiferromagnet in 158 of 184, missed measured ordered moments by 0.3 μB on average, and gave an order to 10 of 11 that really have none. Its competing phases and elements may have used any of our builds. Put on one zero, their energies agreed within 0.13 meV per atom in nine of ten, but about one magnetic run in fifty ended in another state."}, "notes": ["The moments are spins alone, and a site's is that within a sphere whose radius is about 0.4 of its atom's shortest bond.", "A label such as V2 counts that element's sites, in the structure's order.", "In our tests on oxides, the gap in r²SCAN with a U missed measured ones by 0.5 eV on average, and was about as often too wide as too narrow.", "With a U, an order of the d orbitals can distort a crystal far more than it really does."], "caution": "Some of these results are doubtful; see the notes after them.", "structure": {"cell": {"a": 5.129, "b": 6.424, "c": 7.857, "alpha": 65.9, "beta": 81.44, "gamma": 72.57}, "sites": [["Cr", "2i", 0.0019, 0.2616, 0.0038], ["V", "2i", 0.4292, 0.0375, 0.7064], ["V", "2i", 0.4599, 0.5428, 0.688], ["O", "2i", 0.188, 0.5116, 0.877], ["O", "2i", 0.1959, 0.0164, 0.8884], ["O", "2i", 0.2562, 0.5888, 0.196], ["O", "2i", 0.2632, 0.0904, 0.203], ["O", "2i", 0.337, 0.8755, 0.6078], ["O", "2i", 0.3733, 0.3499, 0.5838]], "relaxed_in": "r²SCAN+U (U = 1 eV on Cr and 1 eV on V)", "starting_structure": "a calculated one from the Alexandria database"}, "values": {"magnetic_order": "ferromagnetic", "kind_of_order_is_decided_in_this_method": true, "net_moment_μB_per_formula_unit": 4.0, "magnetisation_T": 0.41, "site_moments_μB": {"Cr": 2.42, "V2": 0.72, "V1": 0.1, "O3": -0.1, "O1": -0.03}, "list_of_orders_from_another_structure_or_filling": [{"order": "parallel spins", "energy_meV_per_magnetic_atom": 0}, {"order": "spins opposed in none of the V–V pairs at 3.14 Å, none of the Cr–Cr pairs at 3.26 Å, none of the Cr–V pairs at 3.42 Å and all at 3.53 Å", "energy_meV_per_magnetic_atom": 13.6}, {"order": "spins opposed in all of the V–V pairs at 3.14 Å, none of the Cr–Cr pairs at 3.26 Å, none of the Cr–V pairs at 3.42 Å and none at 3.53 Å", "energy_meV_per_magnetic_atom": 14.4}, {"order": "Cr opposed to V (spins opposed in none of the V–V pairs at 3.14 Å, none of the Cr–Cr pairs at 3.26 Å, all of the Cr–V pairs at 3.42 Å and all at 3.53 Å)", "energy_meV_per_magnetic_atom": 67}]}, "ground_state": {"method": "r²SCAN+U", "program": "dft", "energy_above_hull_meV_per_atom": 49}, "notes_on_the_results": {"notes": ["By their coarse meshes of k-points, the list's energies can be several meV off.", "The runs in the list of orders had another structure, spin state or filling of the orbitals than the ground state, so their energies don't measure the coupling of its spins.", "The crystal's relaxation began in space group C2/m with 9 atoms in the primitive cell, and didn't keep that symmetry.", "Another structure of this formula, one built by analogy with a form of CrTa₂O₆, in space group Pc, lies 19 meV per atom below the crystal.", "The pairs that O bridges at over 140° are Cr–O–V at 3.54 Å (162°).", "This is the lowest state found from 28 collinear starts. The list's distances and energies, per magnetic atom, are from rougher runs with fewer k-points, on the structure to which parallel spins first relaxed. With the two compared states relaxed and with the full k-points, the best other state (spins opposed in none of the V–V pairs at 3.14 Å, half of Cr–Cr at 3.26 Å, half of Cr–V at 3.42 Å and none at 3.53 Å) lies 15.4 meV per magnetic atom higher. The list leaves out further states. The atoms that count as magnetic here are all of the Cr and half of the V.", "Parallel spins end 107 meV per magnetic atom lower from a later start than from their first one, which may come from another structure, other moments or another filling of the orbitals.", "The electrons with a U may settle in several states, and this is the lowest that a search found in this cell. The orbitals with a U have less symmetry than the starting structure, and the atoms were free to follow."]}}